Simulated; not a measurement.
{"formula": "PtS2", "space_group": "P-3m1", "property": "the optical frequencies, with the atoms that move in each", "method": {"name": "lattice dynamics at Γ, starting from the crystal as relaxed in MS2", "program": "VASP 6.6.1", "run_in": "MS2", "as_run": ["VASP calculated the vibrations at Γ from displacements in MS2, for the relaxed crystal."], "in_general": "The harmonic frequencies at the zone centre of the primitive cell are calculated in the ground state's own method and magnetic order, for a metal or an insulator. They leave out the longitudinal shift, anharmonicity and the rest of the zone, so they can't show that a crystal is stable. Against 15 or more crystals' measurements, r²SCAN's and HSE06's highest frequency was typically 2 or 3% off, more if soft. Our DFT code gives the force constants, or VASP the forces on displaced atoms, from which our own scripts take them. The scripts impose the crystal's symmetry and the acoustic sum rule, and find the modes."}, "notes": ["VASP calculated the vibrations at Γ from displacements in MS2, for the relaxed crystal."], "structure": {"cell": {"a": 3.53, "c": 5.921}, "sites": [["Pt", "1a", 0, 0, 0], ["S", "2d", "1/3", "2/3", 0.2086]], "relaxed_in": "MS2", "starting_structure": "a measured one from the Crystallography Open Database"}, "values": {"lowest_optical_vibration_at_Γ_in_cm⁻¹": 309, "highest_vibration_at_Γ_without_the_longitudinal_shift_in_cm⁻¹": 341}, "notes_on_the_results": {"notes": ["Optical vibrations at Γ in cm⁻¹, each with the element that has the largest share of its kinetic energy: 309 (×2, 100% S), 324 (×2, 75% S), 336 (75% S), 341 (100% S). In a polar crystal these are the transverse frequencies.", "Each element's frequency in cm⁻¹, if one of its atoms moved in every primitive cell, all in step, with the other atoms held, as a root mean square over sites and directions: Pt 163 and S 303. That leaves out the forces between an atom and its own copies, the nearest 3.5 Å away, so an atom that moved alone could be far faster. The root mean square of all the frequencies at Γ, with the three acoustic ones as zero, is 265 cm⁻¹."]}, "run_times": {"this_calculation": ["VASP, MS2 forces in one displaced cell for Γ phonons, 3 runs (3 atoms, 288 k-points): 26 to 37 s each on 16 vCPUs, summing to 90 s."]}}